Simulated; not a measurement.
{"material": "amorphous SiO₂/largely crystalline HfO₂ with an oxide layer of 75% Eu and 25% La", "family": "dipole layers between amorphous silica and largely crystalline hafnia", "design": {"dopant": "Eu", "codopant": "La", "share": 25}, "added_cations_1e14_per_cm2": {"Eu": 5.44, "La": 1.81}, "method": "Learned potentials made this structure. NEP89 quenched the two films, and PET-MAD relaxed them, and then, with every mass set to 25 u, melted the middle of the stack at 5000 K, held it at 3200 K for 4.5 ps, cooled it to 1400 K in 9 ps and then to 100 K, and relaxed it. r²SCAN in VASP at 420 eV (PAW, Γ point, dipole correction) then relaxed it for up to 12 steps, towards 0.12 eV/Å. Atoms tagged 0 stayed where the potentials put them, and those tagged 2 moved as one body. A threshold shift is the vacuum step of a blank, which is the same stack with a layer of HfO₂, less this stack's. The learned potential is poor for open 4f shells, so it melted Y in place of Eu, and only the DFT relaxation tells the two apart. There Eu is trivalent, with its 4f electrons held in the core, so their levels are left out of the gap. Our DFT code has no PAW file of Eu, Gd or Yb with 4f in the core, so VASP calculated these cells. The undoped ones are our DFT code's.", "check_against_measurements": "This method missed its check: for six elements, differences between mean shifts were 0.32 V off, where 0.25 was allowed and predicting no change gives 0.44. That supports a large change's direction, and not its size. The other quantities are unchecked. No measured shift was compared for Eu.", "limits": "There is no silicon channel, gate metal or fixed charge, and the layer was put at the interface by hand. The potentials have no explicit long-range electrostatics. PET-MAD's energies favour large dipoles more than r²SCAN's do, so it probably exaggerates differences between layers. The slab's free faces can set its gap. The melt's height is fixed by an assumed volume for each oxide, which the added thickness mostly repeats.", "note": "This is one small glass. Its step scatters from glass to glass by 0.6 to 1.2 V, depending on the layer, so only the mean of many is a prediction. A state's shares are of its weight inside VASP's PAW spheres, and another division would give other shares.", "zero_of_the_shifts": "The blank only adds HfO₂ to HfO₂, which should shift nothing, yet its vacuum step lies 0.26 ± 0.05 V from that of the stack with no layer, for an unknown cause. So the zero of these shifts is unsure by about that much, and those from the blank were mostly more negative than the measured ones.", "threshold_shift_of_all_cells_V": {"mean": -0.453, "standard_error": 0.068, "cells": 128, "mean_from_the_stack_with_no_layer": -0.188}, "r2SCAN": {"vacuum_step_hafnia_less_silica_eV": -0.571, "slab_gap_eV": 4.41, "highest_filled_state_shares": {"O": 0.95, "Si": 0.0, "Hf": 0.05, "Eu": 0.0, "La": 0.0}, "lowest_empty_state_shares": {"O": 0.29, "Si": 0.09, "Hf": 0.24, "Eu": 0.37, "La": 0.02}, "threshold_shift_V": -0.574, "largest_force_left_eV_per_angstrom": 0.077, "dopants": {"Eu": {"effective_coordination_number": 5.08, "oxygen_bond_angstrom": 2.297, "share_of_its_oxygens_on_Si": 0.36, "share_of_its_oxygens_on_Hf": 0.64}, "La": {"effective_coordination_number": 6.67, "oxygen_bond_angstrom": 2.434, "share_of_its_oxygens_on_Si": 0.07, "share_of_its_oxygens_on_Hf": 0.93}}, "Si_O_Si_bridges": 44, "oxygens_on_one_Si": 9, "O_O_bonds": 0}, "structure_from_the_learned_potentials": {"cell_angstrom": [10.5, 10.5, 29.0], "elements": "O O O O O O O O O Si O O Si Si O Si Si Si O O O O O O O Si O O O O O Si O O O O O O O O O O Si Si Si O Si O O O Si O O O Si Si O O Si Si Si O Si O Si Si O O Si O Si Si O Hf O O Hf Hf Hf O O Hf Hf O O O O Hf O O O O Hf Hf Hf Hf Hf O O O O Hf Hf O O O Hf O Hf O O O Hf Hf O O Hf O O Hf O Hf O O O Hf Hf O O O O O O Hf O O O O O O O O O O O Eu O Eu O O La O O O O O Eu O La Eu O Eu Eu O", "tags": "01101110110101000101001000100111001000011100110111111101000100000100111121112212122111121122111111222112222212221121222222121221111122122212111111111111111111111111", "positions_angstrom": [[2.528, 2.356, 7.85], [2.378, 7.84, 11.078], [7.783, 10.043, 10.425], [9.384, 2.866, 5.578], [3.832, 2.208, 13.094], [0.291, 6.382, 11.879], [0.842, 2.952, 13.538], [5.701, 1.542, 8.236], [4.311, 1.796, 10.471], [2.522, 8.523, 9.604], [9.777, 0.232, 5.847], [9.546, 8.019, 10.271], [1.121, 2.605, 8.624], [9.846, 2.466, 13.715], [4.651, 5.591, 5.308], [5.046, 5.304, 8.462], [5.757, 1.38, 6.623], [9.248, 9.576, 9.921], [10.267, 6.33, 7.663], [8.863, 2.692, 12.422], [6.161, 8.542, 7.965], [0.676, 4.146, 8.468], [4.977, 10.324, 12.166], [8.3, 8.687, 6.296], [2.06, 7.514, 8.448], [2.782, 2.344, 6.232], [2.394, 0.446, 11.853], [6.246, 7.569, 5.522], [6.214, 5.723, 7.43], [7.976, 6.495, 11.708], [1.728, 9.927, 9.495], [9.43, 6.57, 10.991], [2.756, 3.814, 5.544], [6.211, 10.37, 6.148], [6.813, 2.349, 10.688], [10.495, 1.789, 7.783], [9.468, 9.701, 8.302], [2.093, 6.323, 6.139], [4.251, 1.66, 6.01], [4.016, 9.011, 9.289], [1.233, 2.018, 10.115], [6.004, 8.488, 10.792], [6.706, 8.83, 6.468], [8.045, 3.649, 6.164], [3.944, 1.117, 11.894], [2.882, 5.462, 12.262], [3.29, 5.213, 6.126], [7.29, 0.625, 12.592], [10.246, 10.482, 10.896], [4.942, 6.586, 9.431], [1.871, 6.711, 12.194], [5.396, 3.985, 9.335], [7.264, 8.756, 12.951], [5.755, 6.526, 13.4], [1.117, 7.121, 7.177], [7.313, 2.257, 12.242], [1.428, 1.684, 5.583], [7.371, 4.934, 5.336], [9.78, 4.975, 8.429], [1.264, 0.481, 10.626], [6.162, 5.963, 5.825], [6.855, 2.518, 6.187], [9.676, 9.382, 6.731], [8.59, 4.231, 7.604], [10.389, 1.69, 6.151], [5.38, 8.159, 9.344], [3.717, 4.89, 7.657], [0.492, 8.458, 6.486], [6.674, 9.763, 11.663], [9.317, 5.366, 9.909], [5.573, 2.403, 9.623], [7.284, 7.016, 13.088], [3.485, 9.135, 23.692], [3.605, 3.9, 17.343], [8.736, 5.435, 18.012], [4.059, 5.056, 15.461], [1.736, 2.735, 23.262], [1.736, 7.984, 23.26], [6.944, 4.351, 18.32], [6.988, 6.694, 23.628], [3.362, 2.717, 19.0], [3.485, 5.32, 22.161], [5.236, 7.983, 23.26], [1.604, 0.18, 18.01], [9.033, 0.293, 18.004], [5.027, 0.328, 17.879], [2.246, 2.893, 16.295], [10.49, 0.07, 22.161], [5.494, 7.901, 18.02], [5.064, 5.419, 18.058], [10.484, 3.885, 23.685], [5.235, 9.45, 21.872], [1.744, 1.478, 19.555], [5.176, 1.519, 19.463], [4.929, 6.788, 19.61], [10.489, 9.409, 18.386], [5.433, 6.594, 16.314], [6.974, 5.84, 19.92], [10.487, 6.696, 23.628], [3.487, 1.445, 23.634], [1.737, 4.199, 21.87], [8.467, 10.04, 14.346], [8.646, 6.858, 16.118], [8.738, 9.454, 21.868], [1.738, 1.472, 21.68], [8.739, 6.725, 21.674], [8.736, 2.733, 23.255], [10.487, 9.137, 23.686], [8.691, 1.665, 19.429], [6.983, 3.884, 23.681], [5.233, 1.471, 21.674], [6.987, 1.444, 23.625], [8.998, 6.675, 19.585], [1.759, 6.682, 19.416], [5.236, 6.722, 21.677], [6.835, 2.901, 19.726], [5.234, 2.734, 23.255], [8.735, 4.202, 21.867], [8.742, 1.474, 21.672], [10.486, 5.319, 22.16], [1.739, 6.721, 21.677], [6.986, 0.067, 22.159], [0.003, 0.209, 20.066], [3.486, 3.886, 23.688], [0.121, 7.994, 19.81], [6.985, 5.319, 22.16], [3.486, 0.068, 22.166], [0.069, 5.481, 20.001], [6.975, 0.34, 19.905], [7.287, 0.591, 15.448], [1.403, 8.014, 17.538], [3.505, 0.386, 20.089], [1.739, 9.448, 21.868], [8.737, 7.986, 23.256], [7.004, 5.212, 16.22], [3.486, 6.694, 23.632], [10.486, 1.444, 23.632], [5.234, 4.2, 21.866], [8.253, 2.855, 17.645], [6.987, 9.135, 23.685], [5.524, 3.048, 17.279], [3.416, 5.541, 20.096], [0.077, 2.62, 19.156], [8.752, 8.029, 18.069], [9.298, 8.838, 15.631], [7.087, 2.809, 15.595], [6.796, 7.94, 15.812], [4.516, 4.586, 13.315], [3.851, 7.808, 15.833], [9.953, 0.818, 14.012], [10.414, 3.837, 17.093], [8.389, 6.64, 14.16], [6.429, 3.126, 13.319], [2.063, 7.488, 13.643], [3.316, 8.009, 19.415], [2.129, 5.363, 17.737], [3.842, 8.79, 13.858], [9.171, 3.102, 15.055], [7.022, 9.7, 17.478], [3.388, 9.389, 17.555], [3.092, 10.24, 15.1], [2.192, 1.625, 14.542], [1.871, 6.655, 15.843], [10.392, 5.892, 15.919]]}, "structure_after_r2SCAN": {"cell_angstrom": [10.5, 10.5, 29.0], "elements": "O O O O O O O O O Si O O Si Si O Si Si Si O O O O O O O Si O O O O O Si O O O O O O O O O O Si Si Si O Si O O O Si O O O Si Si O O Si Si Si O Si O Si Si O O Si O Si Si O Hf O O Hf Hf Hf O O Hf Hf O O O O Hf O O O O Hf Hf Hf Hf Hf O O O O Hf Hf O O O Hf O Hf O O O Hf Hf O O Hf O O Hf O Hf O O O Hf Hf O O O O O O Hf O O O O O O O O O O O Eu O Eu O O La O O O O O Eu O La Eu O Eu Eu O", "tags": "01101110110101000101001000100111001000011100110111111101000100000100111121112212122111121122111111222112222212221121222222121221111122122212111111111111111111111111", "positions_angstrom": [[2.528, 2.356, 7.85], [2.329, 7.943, 11.0], [7.754, 10.03, 10.311], [9.384, 2.866, 5.578], [3.782, 2.206, 13.072], [0.2, 6.383, 11.766], [0.908, 3.083, 13.328], [5.701, 1.542, 8.236], [4.316, 1.902, 10.466], [2.506, 8.598, 9.526], [9.777, 0.232, 5.847], [9.501, 8.004, 10.211], [1.121, 2.605, 8.624], [9.918, 2.582, 13.487], [4.651, 5.591, 5.308], [5.046, 5.304, 8.462], [5.757, 1.38, 6.623], [9.235, 9.562, 9.894], [10.267, 6.33, 7.663], [8.95, 2.725, 12.172], [6.161, 8.542, 7.965], [0.676, 4.146, 8.468], [5.056, 10.432, 12.062], [8.3, 8.687, 6.296], [2.06, 7.514, 8.448], [2.782, 2.344, 6.232], [2.434, 0.412, 11.76], [6.246, 7.569, 5.522], [6.214, 5.723, 7.43], [7.812, 6.534, 11.527], [1.712, 9.997, 9.378], [9.318, 6.56, 10.921], [2.756, 3.814, 5.544], [6.211, 10.37, 6.148], [6.908, 2.297, 10.497], [10.495, 1.789, 7.783], [9.468, 9.701, 8.302], [2.093, 6.323, 6.139], [4.251, 1.66, 6.01], [4.007, 9.058, 9.217], [1.205, 2.027, 10.119], [5.939, 8.53, 10.778], [6.706, 8.83, 6.468], [8.045, 3.649, 6.164], [3.949, 1.159, 11.856], [2.807, 5.511, 12.011], [3.29, 5.213, 6.126], [7.406, 0.659, 12.449], [10.258, 10.427, 10.887], [4.91, 6.606, 9.407], [1.773, 6.736, 12.016], [5.409, 4.011, 9.345], [7.301, 8.801, 12.836], [5.658, 6.652, 13.304], [1.117, 7.121, 7.177], [7.404, 2.275, 12.039], [1.428, 1.684, 5.583], [7.371, 4.934, 5.336], [9.78, 4.975, 8.429], [1.258, 0.478, 10.582], [6.162, 5.963, 5.825], [6.855, 2.518, 6.187], [9.676, 9.382, 6.731], [8.59, 4.231, 7.604], [10.389, 1.69, 6.151], [5.353, 8.177, 9.323], [3.717, 4.89, 7.657], [0.492, 8.458, 6.486], [6.684, 9.814, 11.582], [9.242, 5.332, 9.877], [5.583, 2.424, 9.584], [7.209, 7.069, 12.951], [3.418, 9.162, 23.279], [3.517, 3.956, 17.122], [8.627, 5.509, 17.653], [3.978, 5.01, 15.215], [1.669, 2.761, 22.849], [1.669, 8.01, 22.847], [6.867, 4.387, 18.029], [6.921, 6.721, 23.216], [3.294, 2.754, 18.741], [3.418, 5.346, 21.749], [5.169, 8.009, 22.848], [1.509, 0.236, 17.557], [8.994, 0.324, 17.655], [5.027, 0.414, 17.48], [2.139, 2.902, 16.162], [10.422, 0.097, 21.748], [5.44, 7.934, 17.672], [5.003, 5.46, 17.712], [10.417, 3.912, 23.273], [5.168, 9.477, 21.46], [1.69, 1.476, 19.164], [5.122, 1.6, 19.057], [4.855, 6.823, 19.241], [10.435, 9.436, 18.018], [5.414, 6.601, 15.978], [6.908, 5.876, 19.558], [10.42, 6.722, 23.215], [3.42, 1.472, 23.222], [1.67, 4.226, 21.457], [8.619, 10.094, 14.11], [8.629, 6.86, 15.854], [8.671, 9.481, 21.456], [1.671, 1.499, 21.267], [8.672, 6.752, 21.261], [8.669, 2.759, 22.842], [10.42, 9.164, 23.273], [8.628, 1.69, 19.078], [6.916, 3.91, 23.268], [5.166, 1.498, 21.261], [6.92, 1.471, 23.212], [8.946, 6.726, 19.223], [1.688, 6.737, 19.072], [5.169, 6.749, 21.264], [6.793, 2.949, 19.431], [5.167, 2.76, 22.842], [8.668, 4.229, 21.454], [8.674, 1.501, 21.26], [10.418, 5.346, 21.747], [1.672, 6.748, 21.264], [6.919, 0.094, 21.746], [-0.011, 0.202, 19.676], [3.419, 3.913, 23.275], [0.051, 8.028, 19.461], [6.918, 5.346, 21.747], [3.419, 0.095, 21.753], [-0.008, 5.511, 19.591], [6.917, 0.372, 19.513], [7.409, 0.565, 15.208], [1.341, 8.019, 17.244], [3.441, 0.385, 19.649], [1.672, 9.474, 21.455], [8.67, 8.012, 22.844], [6.907, 5.161, 15.911], [3.419, 6.721, 23.219], [10.419, 1.471, 23.219], [5.166, 4.227, 21.453], [8.191, 2.895, 17.37], [6.92, 9.162, 23.272], [5.429, 3.046, 17.131], [3.357, 5.564, 19.702], [0.009, 2.619, 18.862], [8.726, 8.078, 17.722], [9.411, 8.8, 15.3], [7.01, 2.793, 15.344], [6.823, 7.919, 15.539], [4.416, 4.535, 13.091], [3.832, 7.758, 15.514], [10.109, 0.92, 13.844], [10.36, 3.882, 16.866], [8.358, 6.569, 13.915], [6.447, 3.135, 13.036], [1.946, 7.525, 13.435], [3.258, 8.024, 19.083], [2.035, 5.365, 17.46], [3.877, 8.688, 13.485], [9.139, 3.147, 14.791], [6.984, 9.711, 17.186], [3.379, 9.425, 17.222], [3.209, 10.19, 14.809], [2.019, 1.504, 14.481], [1.804, 6.644, 15.544], [10.311, 5.846, 15.617]]}, "run_times": ["melt and quench of 2 cells with the learned potential PET-MAD, 64 runs (164 atoms): 1,841 to 7,386 s each on 4 vCPUs (AMD EPYC, Intel Xeon).", "r²SCAN relaxation in VASP, 128 runs (164 atoms): 1,684 to 7,032 s each on 16 vCPUs (AMD EPYC, Intel Xeon).", "HSE06 single point in VASP, 4 runs (164 atoms): 1,469 to 5,395 s each on 16 vCPUs (AMD EPYC, Intel Xeon)."]}